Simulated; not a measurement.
{"formula": "NbOBr2Cl", "space_group": "C2", "property": "relaxed structure and formation energy", "method": {"name": "r²SCAN+rVV10", "program": "dft", "known_error": "On crystals of molecules or chains in our tests, it missed measured formation enthalpies by 0.07 eV per atom and volumes by 3% on average. Its competing phases and elements may have used any of our builds. Put on one zero, their energies agreed within 0.13 meV per atom in nine of ten, but about one magnetic run in fifty ended in another state."}, "notes": ["The hull is built from a list of measured and predicted phases of these elements, in the same method. Most of those were relaxed by a learned potential and then loosely by DFT, which in a few left the potential's cell as it was.", "In our tests the cohesive energies of 22 transition metals missed by 0.4 eV per atom on average, and a compound carries its elements' errors in proportion.", "A label such as Br1 counts that element's sites, in the structure's order.", "The formation energy is relative to bcc Nb, O₂ molecules, solid Br₂ and Cl₂ molecules.", "The gap of a halide in r²SCAN+rVV10 is typically 25 to 35% too narrow, by our tests."], "values": {"formation_energy_eV_per_atom": -1.704, "energy_above_hull_meV_per_atom": 1, "cohesive_energy_eV_per_atom": 4.48, "band_gap_eV": 2.32, "gap_is_direct": false, "least_direct_gap_eV": 2.34, "density_g_per_cm3": 4.05, "volume_Å3_per_atom": 24.94, "magnetic_order": "none", "dimensions_of_bonding": 1, "is_polar": true, "nearest_neighbours_Å": {"Nb–O": 1.78, "Nb–Cl": 2.29, "Nb–Br": 2.44}, "neighbours": {"Nb": "2 O at 1.78 and 2.12 Å, 1 Cl at 2.29 Å and 3 Br (1 at 2.44, 1 at 2.69 and 1 at 2.71 Å) [NbO₂ClBr₃ octahedron, uneven bonds, angles 80 to 102°]", "O": "2 Nb at 1.78 and 2.12 Å (170° apart)", "Br1": "2 Nb at 2.69 and 2.71 Å (99° apart)", "Br2": "1 Nb at 2.44 Å", "Cl": "1 Nb at 2.29 Å"}, "shortest_distances_of_other_pairs_Å": {"Nb–Nb": 3.89}, "lowest_mixture_of_other_formulas": [{"formula": "NbOBr3", "space_group": "P-42_1m", "share_of_atoms": 0.667, "formation_energy_eV_per_atom": -1.568, "structure_is_from": "the Materials Project"}, {"formula": "NbOCl3", "space_group": "P-42_1m", "share_of_atoms": 0.333, "formation_energy_eV_per_atom": -1.979, "structure_is_from": "the Materials Project"}], "energy_above_that_mixture_meV_per_atom": 1}, "structure": {"cell": {"a": 12.923, "b": 3.888, "c": 11.196, "beta": 117.55}, "sites": [["Nb", "4c", 0.1232, 0, 0.1997], ["O", "4c", 0.1126, 0.5435, 0.1837], ["Br", "4c", 0.1095, 0.0598, 0.9517], ["Br", "4c", 0.0993, 0.0513, 0.4024], ["Cl", "4c", 0.1787, 0.5524, 0.7145]], "relaxed_in": "r²SCAN+rVV10", "before_relaxation": {"source": "a calculated one from the Open Quantum Materials Database", "space_group": "C2", "cell": {"a": 13.67, "b": 3.958, "c": 11.864, "beta": 120.77}, "sites": [["Nb", "4c", 0.1274, 0, 0.1979], ["O", "4c", 0.1177, 0.5451, 0.1834], ["Br", "4c", 0.1029, 0.0645, 0.9561], ["Br", "4c", 0.1042, 0.0561, 0.3888], ["Cl", "4c", 0.1791, 0.5561, 0.7141]]}}, "notes_on_the_results": {"notes": ["DFT reaches this structure both by itself and after a learned potential has taken the relaxation's first steps. No distortion of lower symmetry was looked for, except any that an order of spins or orbitals brings, so the crystal may be unstable against one.", "Through its 2 O, 3 Br and 1 Cl, Nb shares an edge with 1 Nb, and corners with 2 Nb (Nb–O–Nb 170°).", "The strongest bonds, judged by their lengths, form chains, and the shortest contact between those is Br–Cl at 3.70 Å.", "Another structure of this formula, one from OQMD in space group C2 too, lies 2 meV per atom below the crystal, which counts as a tie, and has nearly the same volume.", "No moments survive from a start with parallel spins.", "The band gap is indirect, from the zone-boundary point k = (1, 0, 0) to a point near k = (1, 0.13, 0). At their nearest, the two edges' k-points lie 0.22 Å⁻¹ apart. The least direct gap lies at the zone-boundary point k = (1, 0, 0). Here k is in the reciprocal axes of the conventional cell."]}, "run_times": {"relaxation_and_ground_state": ["The learned potential PET-MAD, first guess at the structure, which DFT may not use (10 atoms): 14 s on 4 vCPUs (AMD EPYC).", "r²SCAN+rVV10 single point, 2 runs (10 atoms, 36 k-points, spin-polarised): 17 to 25 s each on 4 vCPUs (Intel Xeon).", "r²SCAN+rVV10 relaxation, 2 runs (10 atoms): 7 s (36 k-points, 9 steps) and 12 s (160 k-points, 2 steps) on 16 vCPUs.", "r²SCAN+rVV10 relaxation, 2 runs (10 atoms): 17 s (20 k-points, 7 steps) and 20 s (30 k-points, 6 steps) on 4 vCPUs (Intel Xeon).", "r²SCAN+rVV10 single point with band energies (10 atoms, 36 k-points, bands at 99 k-points): 10 s on 16 vCPUs (AMD EPYC).", "r²SCAN+rVV10 single point with band energies (10 atoms, 36 k-points, bands at 33 k-points): 17 s on 4 vCPUs (Intel Xeon).", "Together these used 15 vCPU-minutes."]}}